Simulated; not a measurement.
{"step": "TiCpCl3* → TiCl3* + (Cp)*", "covered_by": "CH3*, 10 in the cell, or 7.3 a nm²", "abbreviations": {"Cp": "cyclopentadienyl, C5H5"}, "face": "C54-TiSi₂(111)", "about": "Part of a network of reactions for the thermal atomic layer deposition of TiSi2 on itself. The slab was cut from the crystal at rev-vdW-DF2's lattice (a = 4.805, b = 8.267, c = 8.541 Å), and is 6.9 Å thick, with its lowest 42% of atoms held and Si outermost. In rev-vdW-DF2 it had the lowest surface energy of 26 endings of 9 low-index faces that aren't polar, each in its smallest cell, at chemical potentials midway between those of the film's equilibria with its two neighbouring solids. In rev-vdW-DF2's tests of this slab with Cl, CO and an adatom, a finer k-mesh than the energies' moved an energy of adsorption by up to 0.01 eV (1.1%), a wider cell (where the site was the same) by 0.006 eV (0.5%), and more held layers by 0.04 eV (3.5%), where the percentages are of those energies' mean size. The film is taken to be this form of the crystal, though it may grow in another, or be amorphous.", "method": "Plane-wave PAW DFT in our DFT code. rev-vdW-DF2 made the structures and vibrations, from starts that learned potentials proposed, and r²SCAN+rVV10, optB88-vdW and RPBE are single points on those structures. optB88-vdW is close kin to rev-vdW-DF2, so their agreement shows little. RPBE has no dispersion, so it binds large fragments too weakly, to the slab and to each other. A star marks what is adsorbed. Energies are electronic, with no zero-point energy unless they say so. PET-MAD ran with D3 dispersion. The slab is Ti24Si48, with its lowest 30 atoms held, in a cell of 1.36 nm² by 27.5 Å, with a dipole correction. Its k-mesh is 2×2 shifted for structures and 3×3 for energies, which are extrapolated from a Gaussian smearing of 0.2 eV. Each energy had a search for lower electronic states. rev-vdW-DF2's also tested for a magnet, and the other methods have spin only where it found one. In a bond or a structure the slab's atoms are marked (s) and the layer's (l), and z is from the slab's highest atom under the layer alone. Atoms count as bonded within 1.22 times the sum of their covalent radii plus 0.1 Å, and hollows of different stacking aren't told apart. Wavenumbers are with the slab held still, so by the reduced mass the stretch of a bond to one of its atoms is too low, by up to about half where that atom is much the lighter. The layer is held still too, so the stretch of a heavy atom's bond to one of its light atoms can be several times too low. The layer's copies are spectators, and whatever the equation names is added to them. Every structure has that same count, which stay whole on the slab but are arranged anew, and its energy is taken against the layer alone, as its own search arranged it, which needn't be the lowest way. What is added can squeeze the spectators into the rest of a small cell, which can cost more than on a wide face at this coverage. Only a metal atom that is added, bare or in a complex, may bond to spectators, and not if one of its ligands is their like. Any other bond to one counts as another species, and so as another step. Whether such a layer would form, or last at a process's temperature, isn't tested here. Each reactant and product is at its lowest found, in a cell of its own with the whole layer. But TiCpCl3* was sought by landing the free molecule, so a lower form may lie behind a barrier. A path may pass through such a form, and the values still count from the given one.", "the_layer_alone_in_rev-vdW-DF2": {"copies_by_their_bonds": {"C to 1 Si": 7, "C to 1 Si and 1 Ti; H to 1 Ti": 3}, "it_rebuilds_the_face": "It moves atoms of the slab by up to about 1.5 Å."}, "search": "The learned potential PET-MAD began 32 scans, tried tops in 160 further arrangements of the spectators, and refined the lowest. DFT tried 2 of its lowest paths, and a lower one may exist. Moves between sites, of the spectators too, are taken to be faster than the step.", "known_errors": ["Against 15 barriers of small molecules on Ru, Rh, Ir and NiAl, derived from measurements (three are those of functionals that match molecular beams, one of them RPBE), the mean absolute error was 0.41 eV (46% of the mean size) in rev-vdW-DF2, 0.50 (55%) in r²SCAN+rVV10, 0.35 (39%) in optB88-vdW and 0.16 (18%) in RPBE. On average rev-vdW-DF2 put the 7 from the gas 0.56 eV (77%) too low, the 5 splittings on the surface 0.29 eV (31%) too low and the 3 recombinations 0.28 eV (22%) too high. In rev-vdW-DF2, 29 differences between them of over 0.2 eV (0.87 on average) were 58% off, and 86% had the right sign. So rev-vdW-DF2 missed our pass mark (0.2 eV and 25%, with differences under 50% off and 85% right in sign). RPBE met it. Trends between faces are barely tested. No measured case had a halogen, a precursor or a large ligand, or was on Mo or a silicide.", "In all 26 whole reactions that were checked against tabulated enthalpies (of metal halides, carbonyls and RuO₄), all four methods put the way from the gaseous precursor to the film too far uphill, by a mean 1.6 to 1.9 eV a molecule (47% to 57% of the mean size). Their spread doesn't show this error, and how it's shared among the steps is unknown.", "That check is of clean faces. Among spectators only two values were checked, water's binding among O on Ru and CO's barrier to burning among O on Rh (with 0.44 of a layer, against the measured 0.5), and the mean absolute error was 0.18 eV (20% of the mean size) in rev-vdW-DF2, 0.33 (37%) in r²SCAN+rVV10, 0.18 (21%) in optB88-vdW and 0.27 (30%) in RPBE. These are too few for a pass.", "A lower arrangement may exist. A fragment that is no step's reactant has seldom had such a start.", "Of 161 random states and tops on covered faces, a search twice as long from another seed found one lower by over 0.1 eV for 29 (18%), by 1.12 eV at most, and only a higher one for 25. It found one for 1 of the 2 that had none.", "In 14 random cases with no spin in the narrower cells, VASP's r²SCAN+rVV10 gave the saddles' heights over their two ends within 0.008 eV of this program's on average (1.0% of their mean size), and 0.04 eV at worst."], "outcome": "On the lowest proposed path DFT couldn't converge this step's saddle, so the barrier is only an estimate, which may be too high or too low. The top is no stationary point: DFT relaxed it with its reacting coordinates held where PET-MAD's path was highest, and with springs on any other bond within the adsorbate that was about to part. Its distances from the slab were held too, as a first relaxation slid away from that point or was otherwise unsound. ", "top_above_the_reactants_eV": {"clean": {"rev-vdW-DF2": 0.93, "r²SCAN+rVV10": 1.06, "optB88-vdW": 1.06, "RPBE": 1.73}}, "top_above_the_free_molecule_eV": {"clean": {"rev-vdW-DF2": 0.34, "r²SCAN+rVV10": 0.46, "optB88-vdW": 0.34, "RPBE": 2.1}}, "in_rev-vdW-DF2": {"apart": {"TiCpCl3*": "no bond to the slab"}, "at_the_top": {"bonds_to_the_slab_Å": {"Ti1–Si(s)": [2.51]}, "own_bonds_Å": {"C2–C4": 1.46, "C4–C6": 1.38, "C6–C8": 1.44, "C2–C10": 1.4, "C8–C10": 1.42, "Ti1–Cl12": 2.19, "Ti1–Cl13": 2.22, "Ti1–Cl14": 2.22}, "bader_charge_e": -0.2, "bader_charges_e": {"Ti1": 1.66, "C2": -0.05, "C4": -0.05, "C6": -0.05, "C8": -0.05, "C10": -0.06, "Cl12": -0.55, "Cl13": -0.57, "Cl14": -0.56}, "work_function_eV": {"the_layer_alone": 3.78, "with_it": 4.87}, "moment_of_the_cell_μB": 0.73, "wavenumbers_cm-1": "161i 9i 32 45 50 54 60 73 88 92 98 100 112 119 138 189 366 439 456 520 533 655 681 757 793 829 851 902 956 1000 1037 1116 1174 1252 1317 1376 1472 3093 3100 3122 3127 3143", "to_the_nearest_spectators_Å": ["Cl12–H(l) 2.37", "Cl12–H(l) 2.67", "Cl13–H(l) 2.69"]}}, "notes": ["In RPBE the reactant lies above the free molecule at this structure, so barriers and rates from that state mean little there."], "notes_on_the_results": {"doubts": ["TiCpCl3*, with the layer, moves an atom of the slab by about 1.93 Å, so it doesn't simply lie on the face as that was cut.", "The top, with the layer, moves an atom of the slab by about 1.36 Å, so it doesn't simply lie on the face as that was cut.", "Another path has a saddle in rev-vdW-DF2, at +0.63 eV from this top."]}, "run_times": ["a search for a fragment's layers with the learned potential PET-MAD (168 atoms): 6,295 s on 16 vCPUs (AMD EPYC).", "anneals by molecular dynamics, and relaxations with a learned potential, and not DFT (112 atoms): 101 s on one shared H100.", "relaxations with a learned potential, and not DFT (112 atoms): 1 s on one shared H100.", "rev-vdW-DF2 relaxation of a slab in our DFT code, 5 runs (112 atoms): 136 to 420 s each on 16 vCPUs (AMD EPYC, Intel Xeon).", "rev-vdW-DF2 single point on a slab in our DFT code, with a search for lower electronic states, 5 runs (112 atoms): 39 to 524 s each on 16 vCPUs (AMD EPYC, Intel Xeon).", "a search for a fragment's poses with the learned potential PET-MAD (86 atoms): 881 s on 16 vCPUs (AMD EPYC).", "a search for a step's saddles with the learned potential PET-MAD, 2 runs (86 to 126 atoms): 2,396 to 4,337 s each on 16 vCPUs (AMD EPYC, Intel Xeon).", "a search for a fragment's poses among spectators with the learned potential PET-MAD (126 atoms): 1,154 s on 16 vCPUs (Intel Xeon).", "rev-vdW-DF2 search for a saddle and its ends in our DFT code, with the learned potential PET-MAD choosing the steps, 2 runs (126 atoms): 1,935 to 10,674 s each on 16 vCPUs (AMD EPYC).", "r²SCAN+rVV10 single point on a slab in our DFT code, with a search for lower electronic states, 2 runs (112 atoms): 248 to 249 s each on 16 vCPUs (AMD EPYC, Intel Xeon).", "optB88-vdW single point on a slab in our DFT code, with a search for lower electronic states, 2 runs (112 atoms): 47 to 119 s each on 16 vCPUs (AMD EPYC, Intel Xeon).", "RPBE single point on a slab in our DFT code, with a search for lower electronic states, 2 runs (112 atoms): 35 to 54 s each on 16 vCPUs (AMD EPYC, Intel Xeon).", "rev-vdW-DF2 relaxation of a held top in our DFT code, with the learned potential PET-MAD choosing the steps (126 atoms): 708 s on 16 vCPUs (Intel Xeon).", "rev-vdW-DF2 single point on a slab in our DFT code, with a search for lower electronic states (126 atoms): 281 s on 32 vCPUs (AMD EPYC).", "r²SCAN+rVV10 single point on a slab in our DFT code, with a search for lower electronic states (126 atoms): 388 s on 32 vCPUs (AMD EPYC).", "optB88-vdW single point on a slab in our DFT code, with a search for lower electronic states (126 atoms): 260 s on 32 vCPUs (AMD EPYC).", "RPBE single point on a slab in our DFT code, with a search for lower electronic states (126 atoms): 183 s on 32 vCPUs (AMD EPYC).", "rev-vdW-DF2 force constants of an adsorbate by finite differences in our DFT code, 3 runs (126 atoms): 987 to 1,881 s each on 16 vCPUs (AMD EPYC, Intel Xeon)."]}